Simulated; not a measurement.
{"step": "RuOF4* + BH2* → RuOF3* + BH2F*", "face": "Ru(0001)", "about": "Part of a network of reactions for the thermal atomic layer deposition of Ru on itself. The slab was cut from the crystal at rev-vdW-DF2's lattice (a = 2.711, c = 4.276 Å), and is 6.4 Å thick, with its lowest 50% of atoms held. In rev-vdW-DF2's tests of this slab with Cl, CO and an adatom, a finer k-mesh than the energies' moved an energy of adsorption by up to 0.01 eV (0.5%), a wider cell (where the site was the same) by 0.01 eV (0.6%), and more held layers by 0.07 eV (3.3%), where the percentages are of those energies' mean size.", "method": "Plane-wave PAW DFT in our DFT code. rev-vdW-DF2 made the structures and vibrations, from starts that learned potentials proposed, and r²SCAN+rVV10, optB88-vdW and RPBE are single points on those structures. optB88-vdW is close kin to rev-vdW-DF2, so their agreement shows little, and RPBE has no dispersion, so it binds large fragments too weakly. A star marks what is adsorbed. Each fragment is alone in its cell on a clean face, where a film that grows is crowded and rough. Energies are electronic, with no zero-point energy unless they say so. The slab is Ru64, with its lowest 32 atoms held, in a cell of 1.02 nm² by 22.5 Å, with a dipole correction. Its k-mesh is 2×2 shifted for structures and 3×3 shifted for energies, which are extrapolated from a Gaussian smearing of 0.2 eV. Each energy had a search for lower electronic states. rev-vdW-DF2's also tested for a magnet, and the other methods have spin only where it found one. Wavenumbers are with the slab held still, so by the reduced mass the stretch of a bond to one of its atoms is too low, by up to about half where that atom is much the lighter. Reactants and products are each at their lowest found, and apart, from runs that aren't among those timed here. For a metal complex that any cycle doses, a whole silane, H2, O2, O3 and N2O, that is only among the forms in which it lands from the gas. Atoms count as bonded within 1.22 times the sum of their covalent radii plus 0.1 Å, and hollows of different stacking aren't told apart.", "search": "The learned potential PET-MAD began 18 scans and 40 guesses with the bonds half made, and refined the lowest, which it also tried at 24 other places. Another learned potential climbed from 32 copies of the lowest tops. DFT tried 4 of the lowest paths, and a lower one may exist. Moves between sites and conformers are taken to be faster than the step. One calculator jumped between all these structures, which is the likely cause of any warning on its trajectory's energy.", "known_errors": ["Against 15 barriers of small molecules on Ru, Rh, Ir and NiAl, derived from measurements (three are those of functionals that match molecular beams, one of them RPBE), the mean absolute error was 0.41 eV (46% of the mean size) in rev-vdW-DF2, 0.50 (55%) in r²SCAN+rVV10, 0.35 (39%) in optB88-vdW and 0.16 (18%) in RPBE. On average rev-vdW-DF2 put the 7 from the gas 0.56 eV (77%) too low, the 5 splittings on the surface 0.29 eV (31%) too low and the 3 recombinations 0.28 eV (22%) too high. In rev-vdW-DF2, 29 differences between them of over 0.2 eV (0.87 on average) were 58% off, and 86% had the right sign. So rev-vdW-DF2 missed our pass mark (0.2 eV and 25%, with differences under 50% off and 85% right in sign). RPBE met it. Trends between faces are barely tested. No measured case had a halogen, a precursor or a large ligand, or was on Mo or a silicide.", "In all 26 whole reactions that were checked against tabulated enthalpies (of metal halides, carbonyls and RuO₄), all four methods put the way from the gaseous precursor to the film too far uphill, by a mean 1.6 to 1.9 eV a molecule (47% to 57% of the mean size). Their spread doesn't show this error, and how it's shared among the steps is unknown.", "A random 162 steps were searched again on PET-MAD alone, about three times as hard and from another seed. In rev-vdW-DF2 its top was over 0.1 eV lower (about 14% of a typical barrier) in 24, and that much higher in 11. Only 10 of the lower ones were converged saddles that lead to the products, and those were at most 0.5 eV lower.", "As a test of the program alone, VASP made r²SCAN+rVV10 single points on the same structures for 1099 steps of smaller fragments without spin. Its barriers differed from our DFT code's by a mean 0.004 eV (0.6% of their mean size), and by at most 0.03."], "outcome": "The top is a saddle that was converged on DFT's forces, with a negative curvature along its mode. DFT relaxations from its two sides gave the structures before and after it. Those could stop at 0.05 eV/Å, so either may be a shelf and no true minimum.", "top_above_the_reactants_eV": {"rev-vdW-DF2": 0.61, "r²SCAN+rVV10": 0.76, "optB88-vdW": 0.59, "RPBE": 0.55, "range": "0.21 eV, 33% of their mean size (0.17 eV without RPBE)"}, "reaction_energy_eV": {"rev-vdW-DF2": -1.35, "r²SCAN+rVV10": -1.31, "optB88-vdW": -1.33, "RPBE": -1.66, "range": "0.35 eV, 25% of their mean size (0.04 eV without RPBE)", "signs": "agree"}, "rates": {"about": "By transition-state theory, at kT/h over the highest in free energy of the top and the two sides, with no tunnelling, diffusion or count of equivalent paths. Where two fragments meet, a constant is per site, and is to be multiplied by both coverages. The adsorbate's atoms vibrate harmonically on a rigid slab, with imaginary modes and those under 50 cm⁻¹ raised to that, which understates the entropy of what is loosely bound.", "°C": [200, 300, 400], "forward": {"rev-vdW-DF2_zero_point_change_to_the_top_eV": -0.01, "rev-vdW-DF2_prefactor_over_the_top_at_300_°C_per_s": "1.7e+13", "log10_rate_constant_per_s": {"rev-vdW-DF2": [6.8, 8.0, 8.8], "r²SCAN+rVV10": [5.2, 6.7, 7.7], "optB88-vdW": [7.0, 8.1, 8.9], "RPBE": [7.4, 8.4, 9.2], "range": [2.2, 1.7, 1.5], "range_without_RPBE": [1.8, 1.4, 1.2]}}, "backward": {"rev-vdW-DF2_zero_point_change_to_the_top_eV": 0.03, "rev-vdW-DF2_prefactor_over_the_top_at_300_°C_per_s": "9.1e+11", "log10_rate_constant_per_s": {"rev-vdW-DF2": [-9.1, -5.5, -2.9], "r²SCAN+rVV10": [-10.4, -6.5, -3.8], "optB88-vdW": [-8.8, -5.2, -2.7], "RPBE": [-11.9, -7.8, -4.9], "range": [3.1, 2.6, 2.2], "range_without_RPBE": [1.6, 1.3, 1.1]}}}, "in_rev-vdW-DF2": {"apart": {"RuOF4*": "Ru to 3 Ru; F to 1 Ru (×3); O to 2 Ru", "BH2*": "B to 3 Ru; H to 1 Ru (×2)", "RuOF3*": "Ru to 2 Ru; F to 1 Ru (×2); O to 1 Ru", "BH2F*": "B to 3 Ru; H to 1 Ru (×2)"}, "along_the_path": {"before": {"eV_against_the_top_on_the_structures_mesh": -0.02, "parting_Ru1–F5_Å": 2.2, "forming_F5–B7_Å": 2.49, "bonded": "Ru to 3 Ru; F to 1 Ru (×3); O to 1 Ru; B to 3 Ru; H to 1 Ru (×2)"}, "top": {"eV_against_the_top_on_the_structures_mesh": 0.0, "parting_Ru1–F5_Å": 2.3, "forming_F5–B7_Å": 2.14, "bonded": "Ru to 3 Ru; F to 1 Ru (×3); O to 1 Ru; B to 3 Ru; H to 1 Ru (×2)"}, "after": {"eV_against_the_top_on_the_structures_mesh": -1.9, "parting_Ru1–F5_Å": 4.32, "forming_F5–B7_Å": 1.34, "bonded": "Ru to 2 Ru; F to 1 Ru (×2); O to 1 Ru; B to 3 Ru; H to 1 Ru (×2)"}}, "at_the_top": {"bonds_to_the_slab_Å": {"Ru1–Ru(s)": [2.58, 2.58, 2.9], "F3–Ru(s)": [2.15], "F4–Ru(s)": [2.16], "F5–Ru(s)": [2.11], "O6–Ru(s)": [1.92], "B7–Ru(s)": [2.06, 2.07, 2.23], "H8–Ru(s)": [1.93], "H9–Ru(s)": [1.88]}, "own_bonds_Å": {"Ru1–F2": 1.89, "Ru1–F3": 2.01, "Ru1–F4": 2.01, "Ru1–F5": 2.3, "Ru1–O6": 1.84, "B7–H8": 1.28, "B7–H9": 1.29}, "bader_charge_e": -1.56, "bader_charges_e": {"Ru1": 1.49, "F2": -0.53, "F3": -0.6, "F4": -0.6, "F5": -0.64, "O6": -0.73, "B7": 0.86, "H8": -0.42, "H9": -0.39}, "work_function_eV": {"clean": 5.3, "with_it": 6.24}, "d_band_centre_of_the_bonded_atoms_when_clean_eV": -1.46, "largest_move_of_a_slab_atom_Å": 0.1, "wavenumbers_cm-1": "148i 59 76 89 122 158 159 185 200 230 261 270 295 377 409 441 466 469 488 575 582 615 667 716 1104 1927 2045", "structure_Å": "Ru1 0.00 0.00 2.17; F2 0.02 0.45 4.00; F3 -2.01 0.10 2.11; F4 2.01 0.04 2.10; F5 -0.03 2.30 2.14; O6 -0.02 -1.83 1.99; B7 1.52 3.56 1.38; H8 1.28 4.69 1.94; H9 2.44 2.80 1.87; Ru(s) 0.00 -2.01 0.08; Ru(s) -1.44 0.39 0.06; Ru(s) 1.43 0.35 0.05; Ru(s) -0.06 2.70 0.07; Ru(s) 1.35 5.14 0.06; Ru(s) 2.80 2.68 0.03"}}, "run_times": ["a search for a fragment's poses with the learned potential PET-MAD (70 atoms): 624 s on 16 vCPUs (AMD EPYC).", "a search for a step's saddles with the learned potential PET-MAD (73 atoms): 1,548 s on 16 vCPUs (AMD EPYC).", "rev-vdW-DF2 search for a saddle and its ends in our DFT code, with the learned potential PET-MAD choosing the steps, 2 runs (73 atoms): 847 to 977 s each on 16 vCPUs (AMD EPYC).", "rev-vdW-DF2 relaxation of a slab in our DFT code (64 atoms): 29 s on 16 vCPUs (AMD EPYC).", "rev-vdW-DF2 single point on a slab in our DFT code, with a search for lower electronic states, 3 runs (64 to 73 atoms): 16 to 364 s each on 16 vCPUs (AMD EPYC, Intel Xeon).", "r²SCAN+rVV10 single point on a slab in our DFT code, with a search for lower electronic states, 2 runs (64 to 73 atoms): 130 to 618 s each on 16 vCPUs (AMD EPYC, Intel Xeon).", "optB88-vdW single point on a slab in our DFT code, with a search for lower electronic states, 2 runs (64 to 73 atoms): 32 to 43 s each on 16 vCPUs (AMD EPYC).", "RPBE single point on a slab in our DFT code, with a search for lower electronic states, 2 runs (64 to 73 atoms): 24 to 59 s each on 16 vCPUs (AMD EPYC).", "searches for saddles and their ends with a learned potential, and not DFT (73 atoms): 34 s on one shared H100.", "rev-vdW-DF2 force constants of an adsorbate by finite differences in our DFT code, 2 runs (73 atoms): 328 to 375 s each on 16 vCPUs (AMD EPYC)."]}